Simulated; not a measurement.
{"formula": "C29H29NO8S2", "space_group": "P1", "property": "Bader charges", "method": {"name": "r²SCAN+rVV10, with Bader's analysis of the density", "program": "our DFT code", "known_error": "In our tests on over 100 crystals, our DFT code's and VASP's mean charges of an element differed by 0.01 e in the median, and by about 0.3 e at most, in perchlorates, where our DFT code's match a calculation with all the electrons."}, "notes": ["Sites are numbered by element in the order of the structure's list, and are given only where an element's atoms differ by 0.05 e or more.", "A Bader charge is not an oxidation state: in a salt it's usually smaller, and in an alloy it also counts how the atoms share the space.", "Our own script averages the atoms' charges, and gives any maximum of the density on a bond between two like atoms of a non-metal or metalloid to those atoms.", "The remaining notes are on the crystal's structure and ground state.", "In a crystal of molecules, the gap in r²SCAN+rVV10 was typically 35 to 45% narrower than by G₀W₀ in our tests."], "caution": "The crystal's structure or ground state is in some doubt; see the notes after the results.", "structure": {"cell": {"a": 7.772, "b": 8.438, "c": 11.067, "alpha": 83.74, "beta": 78.53, "gamma": 71.53}, "sites": [["C", "1a", 0, 0, 0], ["C", "1a", 0.0012, 0.0932, 0.444], ["C", "1a", 0.0232, 0.5591, 0.5764], ["C", "1a", 0.0301, 0.6069, 0.691], ["C", "1a", 0.0832, 0.9672, 0.2352], ["C", "1a", 0.1067, 0.0911, 0.0268], ["C", "1a", 0.1276, 0.9501, 0.3631], ["C", "1a", 0.1396, 0.4046, 0.5353], ["C", "1a", 0.149, 0.073, 0.1445], ["C", "1a", 0.152, 0.5036, 0.7651], ["C", "1a", 0.1626, 0.5575, 0.8872], ["C", "1a", 0.2592, 0.2979, 0.6084], ["C", "1a", 0.2649, 0.3484, 0.7223], ["C", "1a", 0.3933, 0.8069, 0.6258], ["C", "1a", 0.4127, 0.8807, 0.7382], ["C", "1a", 0.5371, 0.7191, 0.1491], ["C", "1a", 0.5407, 0.4257, 0.1283], ["C", "1a", 0.534, 0.5566, 0.5202], ["C", "1a", 0.5851, 0.5687, 0.0746], ["C", "1a", 0.5873, 0.2828, 0.0629], ["C", "1a", 0.675, 0.5671, 0.9518], ["C", "1a", 0.6787, 0.2842, 0.9409], ["C", "1a", 0.6797, 0.2624, 0.4389], ["C", "1a", 0.6894, 0.4002, 0.5135], ["C", "1a", 0.7228, 0.4255, 0.8845], ["C", "1a", 0.7996, 0.092, 0.4667], ["C", "1a", 0.8044, 0.3645, 0.3867], ["C", "1a", 0.9353, 0.8919, 0.0867], ["C", "1a", 0.9761, 0.8776, 0.2048], ["H", "1a", 0.0442, 0.0793, 0.5343], ["H", "1a", 0.072, 0.5117, 0.962], ["H", "1a", 0.1191, 0.6933, 0.8895], ["H", "1a", 0.1135, 0.833, 0.4099], ["H", "1a", 0.1558, 0.1735, 0.956], ["H", "1a", 0.235, 0.141, 0.1663], ["H", "1a", 0.2695, 0.9482, 0.3589], ["H", "1a", 0.3022, 0.5082, 0.9076], ["H", "1a", 0.2573, 0.7916, 0.6324], ["H", "1a", 0.304, 0.999, 0.7548], ["H", "1a", 0.3524, 0.1801, 0.5741], ["H", "1a", 0.3629, 0.2676, 0.7772], ["H", "1a", 0.3992, 0.7978, 0.8201], ["H", "1a", 0.4169, 0.7242, 0.2203], ["H", "1a", 0.4222, 0.8808, 0.5412], ["H", "1a", 0.5125, 0.8342, 0.0912], ["H", "1a", 0.4671, 0.4278, 0.2223], ["H", "1a", 0.5457, 0.9035, 0.7258], ["H", "1a", 0.5537, 0.1721, 0.1053], ["H", "1a", 0.5528, 0.2775, 0.4066], ["H", "1a", 0.6498, 0.7126, 0.1972], ["H", "1a", 0.7059, 0.6789, 0.9085], ["H", "1a", 0.7586, 0.3637, 0.5922], ["H", "1a", 0.7776, 0.4554, 0.3107], ["H", "1a", 0.7923, 0.4249, 0.7894], ["H", "1a", 0.8541, 0.8213, 0.0622], ["H", "1a", 0.9276, 0.7927, 0.2736], ["H", "1a", 0.9326, 0.6438, 0.5187], ["H", "1a", 0.942, 0.7288, 0.7219], ["O", "1a", 0.0999, 0.5009, 0.3088], ["O", "1a", 0.3235, 0.2226, 0.3514], ["O", "1a", 0.4317, 0.604, 0.4451], ["O", "1a", 0.5287, 0.6425, 0.6162], ["O", "1a", 0.6471, 0.992, 0.9175], ["O", "1a", 0.7528, 0.9674, 0.4937], ["O", "1a", 0.7697, 0.1372, 0.7294], ["O", "1a", 0.9633, 0.0187, 0.8788], ["N", "1a", 0.9914, 0.2594, 0.384], ["S", "1a", 0.1499, 0.3497, 0.3844], ["S", "1a", 0.7515, 0.1015, 0.8601]], "relaxed_in": "r²SCAN+rVV10", "starting_structure": "a measured one from the Crystallography Open Database"}, "values": {"mean_charges_e": {"C": 0.12, "H": 0.07, "O": -1.29, "N": -1.37, "S": 3.18}, "charges_of_unlike_sites_e": {"C1": 0.37, "C2": 0.31, "C3": -0.01, "C4": -0.03, "C5": -0.01, "C6": 0.0, "C7": 0.03, "C8": -0.21, "C9": -0.02, "C10": -0.01, "C11": -0.02, "C12": -0.02, "C13": -0.03, "C14": 0.43, "C15": 0.0, "C16": -0.02, "C17": -0.01, "C18": 1.67, "C19": -0.01, "C20": -0.02, "C21": -0.03, "C22": -0.22, "C23": -0.09, "C24": -0.06, "C25": -0.02, "C26": 1.11, "C27": 0.34, "C28": -0.01, "C29": -0.02, "H1": 0.07, "H2": 0.04, "H3": 0.04, "H4": 0.06, "H5": 0.07, "H6": 0.07, "H7": 0.06, "H8": 0.04, "H9": 0.04, "H10": 0.02, "H11": 0.09, "H12": 0.06, "H13": 0.02, "H14": 0.06, "H15": 0.05, "H16": 0.05, "H17": 0.09, "H18": 0.04, "H19": 0.09, "H20": 0.16, "H21": 0.02, "H22": 0.08, "H23": 0.11, "H24": 0.12, "H25": 0.09, "H26": 0.08, "H27": 0.08, "H28": 0.1, "H29": 0.06, "O1": -1.38, "O2": -1.39, "O3": -1.23, "O4": -1.14, "O5": -1.38, "O6": -1.19, "O7": -1.38, "O8": -1.24}, "mean_basin_volumes_Å3": {"C": 10.0, "H": 6.5, "O": 17.6, "N": 10.6, "S": 5.6}}, "ground_state": {"method": "r²SCAN+rVV10", "program": "our DFT code", "energy_above_hull_meV_per_atom": 226, "magnetic_order": "none"}, "notes_on_the_results": {"notes": ["The basins leave out 5% of the cell, where the density is under 0.001 electrons per bohr³.", "The remaining notes are on the crystal's structure and ground state.", "The crystal's relaxation moved far from the starting structure.", "Its volume ends 7% smaller than in the measured structure from which it began. The calculation leaves out thermal and zero-point expansion."]}, "run_times": {"this_property": ["Our DFT code, r²SCAN+rVV10 single point with Bader charges (69 atoms, 60 k-points): 1.8 min on 16 vCPUs (Intel Xeon)."]}}